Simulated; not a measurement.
{"formula": "Sr2TiO(PO4)2", "space_group": "Cc", "property": "point defect", "of": {"defect": "F on O's site", "site": ["O", "4a", 0.0017, 0.2075, 0.0037]}, "method": {"name": "r²SCAN supercell at one k-point, searched from several starting structures in PBEsol, corrected for its size, and set against HSE06's band edges", "program": "VASP 6.6.1, with our DFT code for the band edges and the permittivity, and pydefect 0.10.1 for the correction"}, "notes": ["Only the nearest neighbours are listed, so longer bonds may be left out.", "The remaining notes are on the crystal's structure and ground state.", "In a wide-gap oxide of Ti, V, Nb, Ta, Mo or W, the gap in r²SCAN is typically 0 to 15% below the measured edge of absorption, by our tests."], "caution": "Some of these results are doubtful; see the notes after them.", "structure": {"cell": {"a": 7.376, "b": 15.866, "c": 6.767, "beta": 120.54}, "sites": [["Sr", "4a", -0.0018, 0.0444, -0.0021], ["Sr", "4a", 0, 0.3758, 0.5], ["Ti", "4a", 0.2342, 0.2474, 0.2357], ["P", "4a", -0.0007, 0.1626, 0.5003], ["P", "4a", -0.0006, 0.4236, 0.0001], ["O", "4a", 0.0017, 0.2075, 0.0037], ["O", "4a", 0.11, 0.1068, 0.7135], ["O", "4a", 0.1219, 0.3643, 0.214], ["O", "4a", 0.1563, 0.2224, 0.4769], ["O", "4a", 0.1628, 0.4769, 0.9858], ["O", "4a", 0.3371, 0.0233, 0.5168], ["O", "4a", 0.3433, 0.2771, 0.0221], ["O", "4a", 0.3774, 0.1349, 0.2853], ["O", "4a", 0.3889, 0.3935, 0.7876]], "relaxed_in": "r²SCAN", "starting_structure": "a calculated one from the Materials Project"}, "values": {"stable_charges": null, "transition_levels": null, "formation_energy_with_fermi_level_at_valence_band_top_eV": null, "formation_energy_with_fermi_level_in_mid_gap_eV": null}, "ground_state": {"method": "r²SCAN", "program": "our DFT code", "energy_above_hull_meV_per_atom": 0, "magnetic_order": "none"}, "notes_on_the_results": {"notes": ["Charges from +1 to −1 were calculated, in a supercell of 84 atoms whose images lie 9.8 Å apart. There, at one mean-value k-point, away from Γ, VASP relaxed twelve defect structures with PBEsol, and then, with r²SCAN, the best at each charge that the defect held. A relaxation stops, often at its first step in the second functional, once it is predicted to gain under 4 meV more in the first or 8 meV in the second, and that gain is counted. One that runs out of steps may have up to 50 meV left. The size correction (after Kumagai and Oba) uses a static permittivity of 12 to 22 by axis. Of three sites it is on the one that is lowest at a charge of +1, by 1.22 and 1.84 eV in PBEsol. Its other charges were started only there, and on another site its levels may differ. Of the nine sites that O has, only three were calculated.", "The band edges are HSE06's, by our DFT code, 4.5 eV apart. Aligned by the mean electrostatic potential, HSE06's valence-band top lies 0.79 eV below r²SCAN's, and its conduction-band bottom 0.48 eV above r²SCAN's, whose gap is 3.26 eV with the supercell's settings. Unless it is said below, a deep level stays put while those edges move, so its depth changes by that edge's shift.", "The defect's levels aren't settled, since at a charge of −1 a run didn't finish or didn't settle.", "The study goes on without counting those runs of the defect, so none of the numbers below is settled. That leaves no calculated state at a charge of −1, though one there may be stable. It may lie far lower, so any formation energy below may be far too high, and any charge beyond those that were calculated is a guess. As the Fermi level rises through the gap, the defect's charge goes from +1 to 0. (+1/0) lies 3.44 eV above the valence-band top and 1.10 eV below the conduction-band bottom: its electron traps itself on a single Ti (one with 1 F and 5 O neighbours). That comes from the closed shell's own orbital, counted from the band edge, which avoids the self-interaction that spreads such a carrier. This level moves with that edge, so HSE06's shift is no part of its depth.", "At a charge of +1, it has 2 Ti at 2.06 Å and 1 Sr at 2.56 Å, where O had 2 Ti at 1.75 to 2.01 Å and 1 Sr at 2.59 Å. At a charge of 0 the defect has the trapped electron. 88% of its orbital is on one Ti. The Ti's 5 bonds to O, of 1.74 to 2.02 Å, lengthen by between 0.07 and 0.10 Å, and its bond to F, of 2.07 Å, shortens by 0.04 Å.", "Formation energy, not settled: −1.68 eV with the Fermi level in mid-gap (−3.95 eV at the valence-band top and −0.51 eV at the conduction-band bottom), under the conditions of growth that favour the defect most, with chemical potentials, counted from the elements at 0 K, of −4.16 eV for F and −3.50 eV for O, in equilibrium with elemental P, solid TiO₂ from the Materials Project, solid SrTi(PO₄)₂ from the Materials Project and solid Sr₅(PO₄)₃F from the Materials Project. Where the energy is below zero, the defect would form until it had moved the Fermi level.", "At a charge of 0 the defect can capture a hole from the valence-band top, which frees 3.44 eV. Its luminescence isn't settled, since its levels aren't, so these numbers are only for information. The atoms then move, by 2.1 amu^½ Å in mass-weighted distance, and give 1.01 eV to phonons, so the emission peaks at 2.43 eV. Of that relaxation, 0.41 eV is the correction for the cell's size, mostly for the ions' polarisation beyond it. The motion and its forces are only those within the cell. By the forces that set off that motion, the phonons' mean energy is 91 meV, and so the Huang–Rhys factor is 11. That makes the band 0.71 eV wide at half its height in the cold, and 0.73 eV at 300 K. The two states' parabolas cross 1.5 eV up, which is the classical barrier to capture without light. Any error in HSE06's gap passes into these energies.", "At a charge of −1 at least one starting structure didn't settle, or rearranged the whole cell, and is left out. At a charge of −1 the extra electrons spread widely from each of the search's usual starting structures that settled in PBEsol, whose conduction band lies too low. So four distorted starting structures were relaxed again at a k-point where that band lies 0.06 eV higher. None gave a settled structure with those electrons localised in the gap. A DX centre isn't ruled out."], "on_the_method": {"known_error": "Twenty donors' levels were 0.15 eV from measured ones on average, but the seven deeper than 0.1 eV were 0.4 off and the worst 1.4; formation energies were 0.5 eV off for Schottky and Frenkel pairs, nearly all in halides, and a like calculation of neutral oxygen vacancies was 0.8 eV off."}}, "run_times": {"this_property": ["Our DFT code, r²SCAN single point (28 atoms, 36 k-points): 34 s on 4 vCPUs (Intel Xeon).", "Our DFT code, r²SCAN single point (28 atoms, 120 k-points): 10 s on 16 vCPUs (AMD EPYC).", "Our DFT code, HSE06 single point with band energies (28 atoms, 20 k-points, bands at 1 k-point): 56 s on 16 vCPUs (AMD EPYC).", "Our DFT code, r²SCAN single point with band energies (28 atoms, 60 k-points, bands at 4 k-points): 17 s on 16 vCPUs (Intel Xeon).", "Our DFT code, r²SCAN DFPT Γ-point phonons, permittivity and Born charges with their ground state (28 atoms, 36 k-points, further k-points of its own for the field's response): 4.5 min on 16 vCPUs (Intel Xeon).", "pydefect, finite-size charge corrections, 14 runs: 2 to 4 s each on 4 vCPUs (AMD EPYC), summing to 40 s.", "Its runs, timed or not, include those on the perfect crystal, and any on an element, but not those behind its hull of competing phases."]}}